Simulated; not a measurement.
{"material": "amorphous Hf₆₈Al₁₇Si₁₅ oxynitride with 50% N", "nominal_atomic_percent": {"Al": 6.71, "Hf": 26.86, "N": 30.25, "O": 30.25, "Si": 5.92}, "how_its_cells_were_made": "The learned potential PET-MAD-S 1.6 cooled 6 melts of about 102 atoms (starting temperature 4300 to 4500 K) at 94 to 98 K/ps, with its pressure corrected to DFT's, to 45% of their starting temperature, and then to 300 K in a few ps. VASP, in r²SCAN+rVV10 without spin, then relaxed each glass's atoms and volume at 0 K. Springs kept the hot anions from pairing. So fast a quench leaves more disorder than a real glass has, and the composition may really crystallise or unmix.", "cell": "Number 1 of 6. One cell's values scatter about the glass's.", "atoms_in_the_cell": {"Al": 7, "Hf": 27, "N": 31, "O": 30, "Si": 6}, "structure": {"method": "A learned potential's quench, last relaxed in r²SCAN+rVV10 by our DFT code.", "cubic_cell_side_angstrom": 10.741, "positions_angstrom": {"Al": [[5.64, 10.33, 5.56], [0.13, 3.5, 10.04], [2.55, 10.69, 7.08], [5.46, 0.58, 8.16], [8.95, 3.9, 7.62], [4.59, 4.36, 3.92], [2.83, 0.05, 4.32]], "Hf": [[2.54, 5.76, 7.68], [10.55, 0.81, 8.84], [8.38, 6.72, 8.4], [3.57, 7.46, 4.95], [2.75, 2.94, 8.81], [4.83, 5.6, 10.08], [8.35, 0.9, 5.94], [10.01, 7.07, 0.29], [8.26, 4.46, 0.52], [5.61, 2.24, 0.22], [1.33, 3.29, 5.11], [0.51, 6.47, 3.3], [8.33, 8.4, 5.5], [2.52, 1.06, 0.7], [2.21, 8.62, 9.17], [2.0, 8.84, 1.83], [10.65, 0.31, 3.71], [7.02, 6.19, 3.01], [8.83, 3.46, 4.21], [5.92, 1.44, 3.08], [8.26, 9.04, 2.17], [7.69, 10.02, 9.4], [0.51, 8.45, 6.44], [6.33, 5.22, 6.34], [4.41, 2.11, 6.02], [5.17, 7.98, 7.82], [3.11, 3.73, 1.77]], "N": [[9.81, 10.01, 5.21], [3.29, 5.72, 1.0], [1.81, 10.56, 2.84], [6.12, 1.15, 6.56], [8.16, 6.95, 1.23], [9.35, 5.5, 9.84], [6.22, 9.64, 8.17], [4.14, 8.61, 1.89], [9.61, 2.93, 0.6], [10.39, 2.06, 4.55], [5.68, 6.51, 1.25], [2.38, 7.23, 3.16], [3.67, 7.06, 9.11], [7.96, 5.4, 4.98], [7.64, 7.95, 3.63], [4.67, 0.55, 1.21], [4.56, 0.63, 4.44], [3.72, 1.27, 7.91], [6.47, 6.91, 9.43], [10.13, 7.3, 4.97], [4.84, 6.19, 3.66], [0.98, 10.13, 7.9], [1.25, 1.85, 9.85], [6.72, 9.14, 0.51], [3.67, 2.78, 10.74], [10.63, 4.74, 4.51], [2.08, 3.8, 6.93], [1.56, 4.74, 9.71], [5.39, 3.73, 5.38], [0.4, 5.59, 1.44], [4.99, 3.23, 2.43]], "O": [[8.77, 0.35, 7.85], [4.42, 6.3, 6.55], [4.2, 4.45, 8.53], [8.03, 4.44, 2.54], [2.34, 9.47, 5.48], [4.94, 8.73, 5.7], [1.09, 7.35, 8.12], [9.37, 8.16, 7.29], [6.48, 10.18, 2.71], [1.96, 6.82, 5.93], [2.09, 9.9, 0.05], [8.51, 2.97, 6.22], [10.5, 8.28, 2.14], [10.0, 2.86, 8.53], [3.54, 9.35, 7.85], [2.81, 4.03, 3.9], [8.96, 8.35, 9.77], [7.35, 1.73, 1.32], [9.33, 0.31, 2.17], [7.4, 4.73, 7.91], [9.24, 0.41, 10.43], [1.42, 7.45, 0.05], [6.44, 1.1, 9.55], [1.74, 2.35, 1.95], [6.98, 7.22, 6.78], [7.29, 10.06, 5.25], [7.62, 1.81, 4.07], [9.72, 5.44, 7.07], [6.44, 4.07, 10.53], [2.29, 1.3, 5.54]], "Si": [[6.75, 7.42, 0.3], [9.62, 5.76, 5.46], [8.93, 1.44, 0.97], [5.37, 9.76, 1.51], [4.18, 6.85, 2.11], [1.7, 5.79, 0.31]]}}, "density": {"method": "The volume that VASP's r²SCAN+rVV10 gave after the learned potential's quench.", "known_error": "It was 4% from the measured density (root mean square) in 45 oxide glasses and dense films.", "g_per_cm3": 8.16}, "thermal_conductivity": {"method": "Calculated by the harmonic theory of Allen and Feldman, in r²SCAN+rVV10 without spin, by our plane-wave PAW DFT code. That relaxed the cell's atoms again at its volume, to 0.003 eV/Å, and found its force constants by perturbation theory, at 500 eV and Γ. They were interpolated to 4×4×4 wavevectors, with the long-ranged forces of the Born charges. A mode's diffusivity sums its couplings to the others by the heat flux, and we gave that sum's delta function a Gaussian's standard deviation of 1.3 meV, which is four spacings of the lower half of the modes. The modes have Bose–Einstein statistics, and the structure is frozen at every temperature. Anharmonicity, the long free paths of sound waves, any electrons' heat and a film's interfaces are left out.", "known_error": "It usually reads low, and it failed its check on films. For about 55 bulk oxide glasses at room temperature, it gave a median 0.8 of the measured value, and 0.65 to 1.1 for eight in ten. About a quarter of those were measured as diffusivities, which we multiplied by our own heat capacities. For 19 oxide and nitride films the median was 0.8 too, but that range was 0.5 to 1.6, and it predicted the changes between one laboratory's films no better than assuming none. In–Zn and In–Ga–Zn oxides read 0.45 to 0.75, and no oxide of Hf or Zr could be checked. Other temperatures are nearly unchecked, and the cold values can be much lower still, as Si₃N₄'s was at 100 K.", "at_300_k_w_per_m_k": 0.741, "along_x_y_and_z_at_300_k_w_per_m_k": [0.728, 0.747, 0.75], "by_temperature_w_per_m_k": {"100 K": 0.357, "150 K": 0.489, "200 K": 0.596, "250 K": 0.679, "300 K": 0.741, "400 K": 0.824, "500 K": 0.872, "600 K": 0.902}}, "dielectric_response": {"method": "Perturbation theory in r²SCAN+rVV10 by our DFT code, on a shifted 2×2×2 mesh, with the ions' part from the harmonic modes at Γ. One soft mode can dominate that part in a cell.", "known_error": "These weren't themselves checked against measurements. In 356 oxide cells both constants were a median 2% above those of a method in VASP, whose static constant erred by about 25% against measured oxides. That one was 1.6 to 1.8 times too high for five of nine films with much La or Zr, and only 0.4 to 0.6 of the four highest measured constants, those of Nb₂O₅, SrTa₂O₆, LaLuO₃ and a bismuth borate.", "electronic_dielectric_constant": 5.24, "static_dielectric_constant": 19.8, "mean_born_charges_e": {"Al": 2.84, "Hf": 4.79, "N": -3.0, "O": -2.54, "Si": 3.33}}, "run_times": ["r²SCAN+rVV10 relaxation, perturbation theory with a field and Allen–Feldman sums in our DFT code (101 atoms): 1,347 s on 16 vCPUs (AMD EPYC)."]}